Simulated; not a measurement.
{"formula": "La5FeAu2", "space_group": "Pbam", "property": "orbital make-up of the electronic states", "method": {"name": "r²SCAN, with Löwdin's projections of the states", "program": "our DFT code", "known_error": "In our tests on 61 crystals, our DFT code and VASP agreed within 0.05 eV on a centre and 1 point on a share nine times in ten, but another choice of orbitals often changes a share by 10 to 60% of itself, and typically moves a centre by 0.1 eV, or by 0.3 for an early metal's d and 0.7 for a metal's p."}, "notes": ["Our DFT code projects the states on free atoms' orbitals, made orthogonal by Löwdin's method, and our own script averages over energy, so counts and shares are approximate.", "A shell's centre is the mean energy of the middle 80% of its filled states, over all its element's atoms, and its marks are the means around their 10% and 90% points. Its count includes its share of the bonds, so a formally empty shell has one too.", "Energies are from the Fermi level, and states are counted down to −12 eV, or −17 for La 5d. A shell may have gaps between its marks, so its centre is a mean and needn't be a level. Weight in a distant band can pull a mark far out, and the centre too.", "Densities of states are of both spins, and are converged to about 5%, except beside narrow peaks and in dips. Those at the Fermi level are averaged over about 0.1 eV, so beside a steep edge they take in its tail.", "The rest of the states lies in shells that aren't named, such as most elements' outer s, or in no orbital, as between the atoms. Most metals' empty p shells aren't projected on, so their neighbours' counts and shares take in part of that weight.", "The d shell of La is wide enough to take in part of the neighbours' states, so its weight in the filled states and at the Fermi level can be too high.", "The f shell of La is empty in the free atom, so its count is mixed in from other states, and its weight in the filled states and at the Fermi level depends much on the projection.", "These states are calculated without spin–orbit coupling, which would split Au 5d.", "The remaining notes are on the crystal's structure and ground state.", "r²SCAN puts the magnetic metals Cr, Fe and Co too low in energy beside many of their compounds, so one that has been made can seem unstable, most of all where that element is among its competing phases.", "r²SCAN can give a metal moments that are too large, or that the real one lacks, and can choose the wrong order."], "caution": "The crystal's structure or ground state is in some doubt; see the notes after the results.", "values": {"filled_shells": {"La 5d": {"electrons_per_atom": 2.3, "centre_eV": -1.49, "lower_mark_eV": -4.7, "upper_mark_eV": -0.2}, "La 4f": {"electrons_per_atom": 0.2, "centre_eV": -1.39, "lower_mark_eV": -4.5, "upper_mark_eV": -0.2}, "Fe 3d": {"electrons_per_atom": 6.9, "centre_eV": -1.53, "lower_mark_eV": -2.1, "upper_mark_eV": -0.7}, "Au 5d": {"electrons_per_atom": 9.5, "centre_eV": -4.91, "lower_mark_eV": -5.2, "upper_mark_eV": -4.6}}, "states_at_the_fermi_level_per_eV_per_atom": 0.87, "mean_states_per_eV_per_atom_in_ranges_from_the_fermi_level": {"−1.5 to 0 eV": 1.05, "−0.3 to 0 eV": 0.89, "0 to 0.3 eV": 0.96, "0 to 1.5 eV": 1.19}, "shares_at_the_fermi_level_percent": {"La 5d": 68, "La 4f": 7, "Fe 3d": 4, "Au 5d": 2, "the rest": 19}, "states_at_the_fermi_level_per_eV_per_atom_of_its_element": {"La 5d": 0.94, "La 4f": 0.096, "Fe 3d": 0.29, "Au 5d": 0.062}}, "structure": {"cell": {"a": 8.217, "b": 11.556, "c": 4.819}, "sites": [["La", "2a", 0, 0, 0], ["La", "4g", 0.1327, 0.3104, 0], ["La", "4h", 0.1843, 0.5795, 0.5], ["Fe", "2c", 0, 0.5, 0], ["Au", "4h", 0.0791, 0.8387, 0.5]], "relaxed_in": "r²SCAN", "starting_structure": "a calculated one from the Alexandria database"}, "ground_state": {"method": "r²SCAN", "program": "our DFT code", "energy_above_hull_meV_per_atom": 81, "magnetic_order": "antiferromagnetic"}, "notes_on_the_results": {"notes": ["Within 1.5 eV of the Fermi level the density of states, per eV and atom and averaged over about 0.1 eV, is highest (1.51) at +1.30 eV. Within 1.5 eV of the Fermi level it is lowest (0.85) at +0.05 eV.", "The remaining notes are on the crystal's structure and ground state.", "The crystal's relaxation moved far from the starting structure."]}, "run_times": {"this_property": ["Our DFT code, r²SCAN single point with density of states, 2 runs (32 atoms, 72 k-points, 336-point k-mesh for the density of states, spin-polarised): 20 to 21 min each on 16 vCPUs (AMD EPYC)."]}}